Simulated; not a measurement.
{"formula": "Mg2ZnS3", "space_group": "Cc", "property": "point defect", "of": {"defect": "Mg on Zn's site"}, "method": {"name": "r²SCAN supercell at one k-point, searched from several starting structures in PBEsol, corrected for its size, and set against HSE06's band edges", "program": "VASP 6.6.1, with our DFT code for the band edges and the permittivity, and pydefect 0.10.1 for the correction"}, "notes": ["An electron that might trap itself beside it wasn't sought. Only the nearest neighbours are listed, so longer bonds may be left out. HSE06 often makes so wide a gap too narrow, by a few tenths of an eV or, in the widest, by over 2 eV, so levels may lie further from one edge or both than is given, and one just inside the true gap may be missed. The edges' error also passes into the formation energies of charged states, and of those with a shallow or localised carrier.", "The remaining notes are on the crystal's structure and ground state.", "The gap in r²SCAN is typically 20 to 30% too narrow, by our tests."], "caution": "Some of these results are doubtful; see the notes after them.", "values": {"host_band_gap_eV": 4.1, "stable_charges": [0], "transition_levels": [], "formation_energy_with_fermi_level_at_valence_band_top_eV": {"+2": 0.77, "0": 0.01}, "formation_energy_with_fermi_level_in_mid_gap_eV": 0.01, "growth_for_these_energies": {"favours_the_defect": "most", "chemical_potentials_from_elements_at_0_K_eV": {"Mg": -1.39, "Zn": 0.0}, "in_equilibrium_with": ["the phases into which the crystal would decompose, in its place", "solid MgS from the Materials Project", "solid ZnS from the Materials Project"]}}, "structure": {"cell": {"a": 6.821, "b": 11.833, "c": 6.811, "beta": 109.32}, "sites": [["Mg", "4a", 0, 0.0836, 0], ["Mg", "4a", 0.001, 0.2529, 0.5003], ["Zn", "4a", 0.0017, 0.4187, 0.0016], ["S", "4a", 0.3662, 0.4156, 0.1202], ["S", "4a", 0.3795, 0.2439, 0.6211], ["S", "4a", 0.3816, 0.0777, 0.1346]], "relaxed_in": "r²SCAN", "starting_structure": "a calculated one from the Alexandria database"}, "ground_state": {"method": "r²SCAN", "program": "our DFT code", "energy_above_hull_meV_per_atom": 31, "magnetic_order": "none"}, "notes_on_the_results": {"notes": ["Charges from +2 to −2 were calculated, in a supercell of 48 atoms whose images lie 10.4 Å apart. There, at one mean-value k-point, away from Γ, VASP relaxed 17 defect structures with PBEsol, and then, with r²SCAN, the best at each charge that the defect held. A relaxation stops, often at its first step in the second functional, once it is predicted to gain under 4 meV more in the first or 8 meV in the second, and that gain is counted. One that runs out of steps may have up to 50 meV left. The size correction (after Kumagai and Oba) uses a static permittivity of 7.0.", "Aligned by the mean electrostatic potential, HSE06's valence-band top lies 0.46 eV below r²SCAN's, and its conduction-band bottom 0.05 eV above r²SCAN's, whose gap is 3.59 eV with the supercell's settings. Unless it is said below, a deep level stays put while those edges move, so its depth changes by that edge's shift.", "The defect is neutral at every Fermi level, with no level in the gap. No positive state was found to be stable in the gap (though the crossing (+2/0) lies only 0.38 eV inside the valence band).", "At a charge of 0, it has 4 S at 2.45 Å, where Zn had 4 S at 2.35 Å.", "At a charge of +2 it or the atoms near it can rearrange, but the best such structure that was found misses being stable by 0.75 eV where it comes nearest: it has 4 S at 2.33 to 2.49 Å, where Zn had 4 S at 2.35 Å, and lies 0.6 Å off the site, and 2 S atoms have moved 0.9 to 1.0 Å off their sites, and two S have formed a bond of 2.13 Å.", "These energies put the crystal 31 meV per atom above its competing phases of other formulas, so it is taken as level with them, which narrows the chemical potentials' range or fixes them."], "on_the_method": {"known_error": "This sort of defect wasn't checked systematically, but donors' levels deeper than 0.1 eV were 0.4 eV from measured ones on average, and anion vacancies' 0.6 eV; formation energies were 0.5 eV off for Schottky and Frenkel pairs, nearly all in halides, and a like calculation of neutral oxygen vacancies was 0.8 eV off."}}, "run_times": {"this_property": ["Our DFT code, r²SCAN single point (12 atoms, 36 k-points): 10 s on 4 vCPUs (Intel Xeon Platinum 8488C).", "Our DFT code, HSE06 single point with band energies (12 atoms, 3×3×3 k-mesh, bands at 2 k-points): 57 s on 16 vCPUs (AMD EPYC).", "Our DFT code, r²SCAN single point with band energies (12 atoms, 80 k-points, bands at 4 k-points): 16 s on 4 vCPUs (Intel Xeon 6975P-C).", "Our DFT code, r²SCAN DFPT Γ-point phonons, permittivity and Born charges with their ground state (12 atoms, 36 k-points, further k-points of its own for the field's response): 44 s on 16 vCPUs (AMD EPYC).", "pydefect, finite-size charge corrections, 18 runs: 2 to 6 s each on 4 vCPUs (AMD EPYC), summing to 58 s.", "Its runs, timed or not, include those on the perfect crystal, and any on an element, but not those behind its hull of competing phases."]}}